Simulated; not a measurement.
{"formula": "YAu2Ga2", "space_group": "I4/mmm", "property": "Mössbauer parameters", "of": {"nucleus": "197Au"}, "method": {"name": "r²SCAN", "program": "dft", "known_error": "Those of linear gold(I) were 11 to 38% too small, and those of square-planar gold(III) up to 1.9 mm/s off, most of all where the measured one is near zero."}, "notes": ["Spin–orbit coupling is left out, which can move the gradients at and beside Au. In our tests it moved some heavy elements' by next to nothing, and Bi's in Bi₂Se₃ by over half.", "The line was fitted to shifts from −1.47 to +2.45 mm/s, so one outside that range may be further off."], "values": {"sites": {"Au": {"isomer_shift_mm_per_s": null, "quadrupole_splitting_mm_per_s": -2.01, "Vzz_1e21_V_per_m2": -19.0, "asymmetry": 0, "Vzz_axis": "along c (towards a neighbouring Au)"}}}, "structure": {"cell": {"a": 4.02, "c": 12.189}, "sites": [["Y", "2a", 0, 0, 0], ["Au", "4e", 0, 0, 0.3889], ["Ga", "4d", 0, 0.5, 0.25]], "relaxed_in": "r²SCAN", "starting_structure": "a calculated one from the Alexandria database"}, "ground_state": {"method": "r²SCAN", "program": "dft", "energy_above_hull_meV_per_atom": 28, "magnetic_order": "none"}, "notes_on_the_results": {"notes": ["The parameters are for atoms at rest. Velocities are for the γ ray of 77.3 keV. The splitting has the sign of eQVzz, for the ground level's tabulated quadrupole moment Q of +547 mb (Stone, IAEA, INDC(NDS)-0833, 2021).", "At Au the isomer shift comes out as +4.32 mm/s.", "By Löwdin's projections in the DFT code, Au's d orbitals hold 9.56 electrons, and dxy + dx²−y² − (dxz + dyz)/2 − dz² is 0.00, with z along the axis of Vzz. These counts move charge from anions to cations, so they compare only between sites with like neighbours, and to about 0.03 electron. A positive imbalance makes Vzz more positive, but uneven p orbitals, which aren't counted, often outweigh it.", "The isomer shift is against a source in Pt, from the density at the nucleus by a straight line that is fitted to the measured shifts of 12 sites. It misses those by nearly a fifth of their range, so the shift isn't given as a value.", "The remaining notes are on the crystal's structure and ground state.", "The crystal lies 28 meV per atom above another structure of this formula, one from OQMD in space group P4/nmm."]}, "run_times": {"this_property": ["r²SCAN single point with electric field gradients (5 atoms, 4,000 k-points): 44 s on 4 vCPUs (Intel Xeon).", "r²SCAN single point with electric field gradients on a coarser k-mesh as a check (5 atoms, 1,944 k-points): 24 s on 4 vCPUs (Intel Xeon).", "r²SCAN single point (5 atoms, 864 k-points): 13 s on 4 vCPUs (AMD EPYC).", "Together these used 5.4 vCPU-minutes."]}}